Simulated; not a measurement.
{"material": "Pm-3m YPd₃(110) on P6₂22 NbSi₂(10-10)", "family": "joints between two conductors", "design": {"substrate": "NbSi2", "film": "YPd3", "fit": 1}, "method": "One abrupt interface between two stoichiometric slabs in vacuum, at 0 K, with the film strained to the substrate. Indices are on the axes of each space group's standard setting. Each crystal was relaxed beforehand in r²SCAN+rVV10 in VASP. The learned potential PET-MAD ranked its faces and endings, and with D3 chose the arrangement, and but for magnetic metals and some other magnets set the film's thinning and inner displacements and each slab's far face, which DFT holds as they are. r²SCAN+rVV10 in our DFT code (PAW, 480 eV, dipole correction) relaxed up to 6 Å on each side of the interface, and the same atoms of each slab alone, for up to three pairs of endings. The values are those of the pair with the highest work of separation less the cost of its two cuts, which is the potential's less what the bare slabs gain in DFT.", "check_against_measurements": {"summary": "The works were compared with published values for 30 pairs. The 6 pairs of solid elements, whose values rest on estimated surface energies, were 0.27 J/m² off (root mean square), but the 24 of a metal on a carbide, nitride or boride, mostly measured as liquid drops and then raised by 28% (the median by which the solid metals' calculated surface energies exceed their liquids' measured surface tensions), were 1.3 J/m² too high on average, and their differences hardly beat predicting none (1.15 against 1.26 J/m²). The work functions of 41 faces, nearly all of elements, were 0.31 eV off, and 0.11 eV too low on average. Works between other compounds, and the distance, are unchecked. About a fifth of the library was added after this comparison: most of its magnets, ordered alloys and semimetals, every crystal of over 24 atoms, and those with Pr, Nd or a noble gas.", "properties": {"work of separation": {"bar": "missed, with an error in a change of 1.18 J/m², against a bar of 0.45 and 1.44 for predicting no change", "least_change_taken_as_resolved": "1.45 J/m²"}, "contact potential": {"bar": "missed, with an error in a change of 0.41 eV, against a bar of 0.30 and 0.82 for predicting no change", "least_change_taken_as_resolved": "0.45 eV"}}}, "warnings": ["Nothing tests how far the two crystals would react in time, or whether this interface could be grown. Other faces, endings or oxygen contents can give very different values."], "caution": "Some of these results are doubtful; see the notes after them.", "substrate": {"formula": "NbSi2", "space_group": "P6_222", "lattice_lengths_A": [4.785, 4.785, 6.576], "face": "(10-10)", "cells_in_the_ending": 1, "outer_planes_before_relaxing": "Si₂, Si at 0.7 Å, Nb₂ at 1.4 Å, Si at 2.2 Å", "on_the_relaxed_bare_face": "each element's outermost atom lies at a depth of 0.0 Å for Si and 1.1 Å for Nb", "bare_work_function_eV": 4.45}, "film": {"formula": "YPd3", "space_group": "Pm-3m", "lattice_lengths_A": [4.083, 4.083, 4.083], "face": "(110)", "cells_in_the_ending": 1, "outer_planes_before_relaxing": "Pd₂, YPd at 1.4 Å, Pd₂ at 2.9 Å", "on_the_relaxed_bare_face": "each element's outermost atom lies at a depth of 0.0 Å for Pd and 1.3 Å for Y", "note": "The lattice lengths are the unstrained crystal's, and the bare levels the strained film's.", "bare_work_function_eV": 4.45}, "fit": "4 cells of YPd₃(110) on 3 of NbSi₂(10-10), with [001] along [1-21-3], in 94.4 Å² and 145 atoms; the film is strained by +1.5% and −1.4% in the plane and +0.2% along its normal", "values": {"work_of_separation_J_per_m2": 3.85, "shortest_distance_across_A": 2.23, "contact_potential_eV": 0.01}, "standard_errors": {}, "definitions": {"work_of_separation_J_per_m2": "The energy to part the interface into two relaxed slabs, with the film still strained.", "shortest_distance_across_A": "The shortest distance between an atom of the substrate and one of the film.", "contact_potential_eV": "The film's work function less the substrate's, on the bare faces that join."}, "search": ["the learned potential PET-MAD, with D3's dispersion, relaxed 72 placings of 9 pairs of endings, and has a work of separation of 4.01 J/m² for this one", "NbSi₂ ends, before relaxing and in one cell of its face, in Si₂, Si at 0.7 Å, Nb₂ at 1.4 Å, Si at 2.2 Å", "YPd₃ ends, before relaxing and in one cell of its face, in Pd₂, YPd at 1.4 Å, Pd₂ at 2.9 Å"], "other_endings": ["in the same DFT with NbSi₂ ending in Si₂, Nb at 0.7 Å, Si₂ at 1.3 Å, Si at 2.0 Å, which ranks 0.35 J/m² behind: contact potential −0.35 eV and work of separation 3.75 J/m², with a bare work function of 4.81 eV for NbSi₂ and Pd–Si nearest across (its joined cell's furthest atom, of Si, moved 0.95 Å)", "in the same DFT with NbSi₂ ending in Nb, Si₂ at 0.7 Å, Si at 1.3 Å, Nb₂ at 2.1 Å, which ranks 0.50 J/m² behind: contact potential +0.83 eV and work of separation 3.36 J/m², with a bare work function of 3.62 eV for NbSi₂ and Pd–Si nearest across (its joined cell's furthest atom, of Pd, moved 0.84 Å)"], "bonding": "shortest distance across 2.23 Å (Pd–Si, the film's atom first); contacts within 1.17 times their covalent radii and 0.7 Å of both atoms' shortest: Pd–Si 24.4 per nm² at 2.23–2.72 Å, Pd–Nb 3.2 per nm² at 2.83–2.97 Å", "structure": {"cell_A": [[4.785, 6.576, 0.0], [-9.569, 6.576, 0.0], [0.0, 0.0, 35.84]], "symbols": "Nb Si Si Si Nb Nb Si Si Si Nb Si Si Si Nb Nb Si Si Si Nb Si Si Si Nb Nb Si Si Si Nb Si Si Si Nb Nb Si Si Si Nb Si Si Si Nb Nb Si Si Si Nb Si Si Si Nb Nb Si Si Si Nb Si Si Si Nb Nb Si Si Si Nb Si Si Si Nb Nb Si Si Si Nb Si Si Si Nb Nb Si Si Si Y Pd Pd Pd Y Pd Pd Pd Y Pd Pd Pd Y Pd Pd Pd Y Pd Pd Pd Y Pd Pd Pd Y Pd Pd Pd Y Pd Pd Pd Y Pd Pd Pd Y Pd Pd Pd Y Pd Pd Pd Y Pd Pd Pd Y Pd Pd Pd Y Pd Pd Pd Y Pd Pd Pd Y Pd Pd Pd", "substrate_atoms": 81, "positions_from_the_learned_potential_A": [[-0.0, 8.76, 6.58], [-3.65, 6.56, 6.98], [-5.92, 4.39, 6.99], [-2.4, 8.77, 7.62], [-1.18, 6.59, 8.41], [-3.6, 10.95, 8.41], [0.0, 8.77, 9.2], [-5.94, 4.38, 9.78], [-3.63, 6.58, 9.78], [-2.39, 8.77, 10.49], [-1.13, 6.57, 11.11], [-3.65, 10.97, 11.1], [-4.78, 8.77, 11.77], [-3.59, 6.58, 12.53], [-5.98, 4.38, 12.53], [-2.39, 8.77, 13.29], [-3.54, 10.96, 13.95], [-1.26, 6.59, 13.92], [-0.0, 8.78, 14.53], [-3.53, 6.59, 15.27], [-6.05, 4.38, 15.28], [-2.42, 8.76, 15.87], [-1.14, 6.6, 16.62], [-3.59, 10.93, 16.7], [-0.06, 8.96, 17.1], [-5.62, 4.61, 18.2], [-2.56, 7.75, 18.4], [-4.79, 8.76, 6.58], [-8.44, 6.56, 6.98], [-5.92, 10.97, 6.99], [-7.18, 8.77, 7.62], [-5.96, 6.59, 8.41], [1.18, 4.37, 8.41], [-4.78, 8.77, 9.2], [-5.94, 10.95, 9.78], [-8.41, 6.58, 9.78], [-7.18, 8.77, 10.49], [-5.92, 6.57, 11.11], [1.13, 4.39, 11.1], [0.0, 2.19, 11.77], [-8.37, 6.58, 12.53], [-5.98, 10.96, 12.53], [-7.18, 8.76, 13.27], [1.26, 4.37, 13.94], [-6.04, 6.56, 13.92], [-4.79, 8.76, 14.6], [-8.31, 6.54, 15.25], [-6.03, 10.95, 15.28], [-7.2, 8.77, 15.85], [-6.0, 6.57, 16.56], [1.19, 4.4, 16.65], [-4.79, 8.74, 17.39], [-6.16, 10.78, 18.06], [-8.33, 6.66, 17.92], [-0.0, 2.19, 6.58], [1.13, 6.56, 6.98], [-1.13, 4.39, 6.99], [-2.4, 2.19, 7.62], [3.6, 6.59, 8.41], [-3.6, 4.37, 8.41], [0.0, 2.19, 9.2], [-1.16, 4.38, 9.78], [1.16, 6.58, 9.78], [-2.39, 2.19, 10.49], [3.65, 6.57, 11.11], [-3.65, 4.39, 11.1], [0.0, 8.77, 11.77], [1.2, 6.58, 12.53], [-1.2, 4.38, 12.53], [-2.38, 2.19, 13.31], [-3.53, 4.39, 13.93], [3.53, 6.57, 13.95], [-0.01, 2.18, 14.58], [1.27, 6.55, 15.19], [-1.23, 4.41, 15.21], [-2.37, 2.21, 16.05], [3.61, 6.54, 16.65], [-3.56, 4.45, 16.6], [0.04, 2.1, 17.31], [-1.24, 4.21, 17.81], [1.23, 6.9, 17.72], [-4.76, 4.31, 29.26], [-2.37, 2.66, 29.2], [-2.38, 5.14, 27.94], [0.04, 3.47, 27.94], [-2.37, 2.66, 26.42], [-4.76, 4.31, 26.48], [0.03, 3.48, 25.0], [-2.37, 5.13, 25.0], [-4.76, 4.28, 23.53], [-2.37, 2.66, 23.52], [-2.38, 5.11, 22.11], [0.02, 3.49, 22.14], [-2.37, 2.71, 20.6], [-4.79, 4.32, 20.51], [0.22, 3.26, 19.37], [-2.58, 5.37, 19.24], [0.03, 1.02, 29.26], [-7.15, 5.95, 29.2], [-7.16, 8.43, 27.94], [-4.75, 6.76, 27.94], [-7.15, 5.95, 26.42], [0.02, 1.02, 26.48], [-4.76, 6.77, 25.0], [-7.15, 8.42, 25.0], [0.01, 1.01, 23.59], [-7.14, 5.96, 23.56], [-7.15, 8.44, 22.15], [-4.75, 6.76, 22.12], [-7.06, 6.06, 20.71], [0.08, 1.03, 20.8], [-4.75, 6.88, 19.03], [-7.07, 8.59, 18.44], [-2.36, 7.59, 29.26], [0.03, 5.95, 29.2], [0.01, 8.43, 27.94], [2.43, 6.76, 27.94], [0.02, 5.95, 26.42], [-2.37, 7.59, 26.48], [2.42, 6.77, 25.0], [0.03, 8.42, 25.0], [-2.35, 7.6, 23.61], [0.01, 5.95, 23.53], [0.04, 8.4, 22.09], [2.39, 6.76, 22.16], [0.01, 5.83, 20.61], [-2.42, 7.61, 20.8], [2.62, 6.72, 19.47], [-0.15, 8.29, 19.29], [2.42, 4.31, 29.26], [-4.76, 9.24, 29.2], [-4.77, 11.71, 27.94], [-2.35, 10.05, 27.94], [-4.76, 9.24, 26.42], [2.42, 4.31, 26.48], [-2.36, 10.05, 25.0], [-4.76, 11.7, 25.0], [2.42, 4.32, 23.54], [-4.75, 9.23, 23.56], [-4.73, 11.69, 22.15], [-2.38, 10.09, 22.14], [-4.84, 9.21, 20.71], [2.48, 4.21, 20.52], [-2.47, 9.97, 19.31], [-4.67, 11.87, 19.4]], "relaxed_positions_A": [[-0.0, 8.76, 6.58], [-3.65, 6.56, 6.98], [-5.92, 4.39, 6.99], [-2.4, 8.77, 7.62], [-1.18, 6.59, 8.41], [-3.6, 10.95, 8.41], [0.0, 8.77, 9.2], [-5.94, 4.38, 9.78], [-3.63, 6.58, 9.78], [-2.39, 8.77, 10.49], [-1.13, 6.57, 11.11], [-3.65, 10.97, 11.1], [-4.78, 8.77, 11.77], [-3.59, 6.58, 12.53], [-5.98, 4.38, 12.53], [-2.4, 8.77, 13.27], [-3.55, 10.96, 13.95], [-1.25, 6.58, 13.95], [-0.0, 8.78, 14.54], [-3.54, 6.59, 15.29], [-6.06, 4.36, 15.28], [-2.41, 8.76, 15.86], [-1.15, 6.61, 16.67], [-3.62, 10.93, 16.71], [-0.06, 8.95, 17.13], [-5.62, 4.63, 18.26], [-2.58, 7.81, 18.44], [-4.79, 8.76, 6.58], [-8.44, 6.56, 6.98], [-5.92, 10.97, 6.99], [-7.18, 8.77, 7.62], [-5.96, 6.59, 8.41], [1.18, 4.37, 8.41], [-4.78, 8.77, 9.2], [-5.94, 10.95, 9.78], [-8.41, 6.58, 9.78], [-7.18, 8.77, 10.49], [-5.92, 6.57, 11.11], [1.13, 4.39, 11.1], [0.0, 2.19, 11.77], [-8.37, 6.58, 12.53], [-5.98, 10.96, 12.53], [-7.18, 8.77, 13.27], [1.25, 4.38, 13.96], [-6.02, 6.57, 13.93], [-4.79, 8.77, 14.61], [-8.3, 6.56, 15.26], [-6.04, 10.93, 15.3], [-7.19, 8.77, 15.85], [-5.98, 6.56, 16.59], [1.17, 4.41, 16.68], [-4.8, 8.74, 17.43], [-6.19, 10.77, 18.1], [-8.29, 6.63, 17.95], [-0.0, 2.19, 6.58], [1.13, 6.56, 6.98], [-1.13, 4.39, 6.99], [-2.4, 2.19, 7.62], [3.6, 6.59, 8.41], [-3.6, 4.37, 8.41], [0.0, 2.19, 9.2], [-1.16, 4.38, 9.78], [1.16, 6.58, 9.78], [-2.39, 2.19, 10.49], [3.65, 6.57, 11.11], [-3.65, 4.39, 11.1], [0.0, 8.77, 11.77], [1.2, 6.58, 12.53], [-1.2, 4.38, 12.53], [-2.38, 2.19, 13.28], [-3.53, 4.39, 13.95], [3.54, 6.57, 13.96], [0.0, 2.19, 14.6], [1.28, 6.58, 15.24], [-1.25, 4.39, 15.26], [-2.38, 2.2, 16.01], [3.62, 6.52, 16.69], [-3.59, 4.44, 16.62], [0.04, 2.1, 17.34], [-1.24, 4.21, 17.87], [1.22, 6.91, 17.79], [-4.77, 4.33, 29.3], [-2.38, 2.68, 29.24], [-2.39, 5.16, 27.98], [0.03, 3.49, 27.99], [-2.38, 2.68, 26.46], [-4.77, 4.33, 26.52], [0.01, 3.5, 25.04], [-2.38, 5.15, 25.04], [-4.77, 4.31, 23.61], [-2.39, 2.69, 23.57], [-2.4, 5.14, 22.13], [-0.0, 3.51, 22.17], [-2.38, 2.71, 20.67], [-4.79, 4.34, 20.56], [0.24, 3.25, 19.4], [-2.61, 5.4, 19.24], [0.01, 1.04, 29.3], [-7.16, 5.97, 29.24], [-7.18, 8.45, 27.98], [-4.76, 6.78, 27.99], [-7.17, 5.97, 26.46], [0.01, 1.04, 26.52], [-4.77, 6.79, 25.04], [-7.16, 8.44, 25.04], [-0.01, 1.03, 23.65], [-7.15, 5.97, 23.61], [-7.18, 8.47, 22.19], [-4.74, 6.78, 22.16], [-7.09, 6.08, 20.8], [0.05, 1.04, 20.85], [-4.77, 6.92, 19.13], [-7.06, 8.58, 18.49], [-2.38, 7.62, 29.3], [0.01, 5.97, 29.24], [-0.0, 8.45, 27.98], [2.42, 6.78, 27.99], [0.01, 5.97, 26.46], [-2.38, 7.62, 26.52], [2.41, 6.79, 25.04], [0.01, 8.44, 25.04], [-2.37, 7.62, 23.68], [-0.0, 5.97, 23.57], [0.02, 8.42, 22.13], [2.37, 6.79, 22.2], [0.0, 5.87, 20.69], [-2.42, 7.62, 20.82], [2.61, 6.73, 19.51], [-0.17, 8.32, 19.33], [2.41, 4.33, 29.3], [-4.77, 9.26, 29.24], [-4.78, 11.74, 27.98], [-2.37, 10.07, 27.99], [-4.78, 9.26, 26.46], [2.4, 4.33, 26.52], [-2.38, 10.08, 25.04], [-4.77, 11.72, 25.04], [2.41, 4.34, 23.61], [-4.77, 9.25, 23.61], [-4.75, 11.71, 22.18], [-2.38, 10.1, 22.16], [-4.85, 9.25, 20.8], [2.46, 4.23, 20.57], [-2.48, 9.99, 19.35], [-4.7, 11.89, 19.42]], "largest_force_eV_per_A": 0.029}, "notes_on_the_results": {"warnings": ["The joined cell has rearranged, moving an atom of Si in NbSi₂ by 1.7 Å, and another search could end elsewhere."]}, "run_times": ["structure search with the learned potential PET-MAD and D3 (145 atoms): 423 s on 16 vCPUs (AMD EPYC).", "r²SCAN+rVV10 relaxation of a slab in our DFT code, 7 runs (64 to 145 atoms): 64 to 397 s each on 16 vCPUs (AMD EPYC).", "r²SCAN+rVV10 single point of a slab in our DFT code, 7 runs (64 to 145 atoms): 56 to 492 s each on 16 vCPUs (AMD EPYC, Intel Xeon)."]}